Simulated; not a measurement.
{"material": "amorphous Si₅₀Ge₂₂Ti₂₂Ba₆ oxide", "nominal_atomic_percent": {"Ba": 2.04, "Ge": 7.48, "O": 65.99, "Si": 17.01, "Ti": 7.48}, "how_its_cells_were_made": "The learned potential PET-MAD-S 1.6 cooled 6 melts of about 100 atoms (starting temperature 3800 to 4400 K) at 83 to 98 K/ps, with its pressure corrected to DFT's, to 45% of their starting temperature, and then to 300 K in a few ps. VASP, in r²SCAN+rVV10 without spin, then relaxed each glass's atoms and volume at 0 K. Springs kept the hot anions from pairing. So fast a quench leaves more disorder than a real glass has, and the composition may really crystallise or unmix.", "cells": 6, "density": {"method": "The volume that VASP's r²SCAN+rVV10 gave after the learned potential's quench.", "known_error": "It was 4% from the measured density (root mean square) in 45 oxide glasses and dense films.", "g_per_cm3": 3.02}, "thermal_conductivity": {"method": "Calculated by the harmonic theory of Allen and Feldman, in r²SCAN+rVV10 without spin, by our plane-wave PAW DFT code. That relaxed each cell's atoms again at its volume, to 0.003 eV/Å, and found its force constants by perturbation theory, at 500 eV and Γ. They were interpolated to 4×4×4 wavevectors, with the long-ranged forces of the Born charges. A mode's diffusivity sums its couplings to the others by the heat flux, and we gave that sum's delta function a Gaussian's standard deviation of 1.3 meV, which is four spacings of the lower half of the modes. The modes have Bose–Einstein statistics, and the structure is frozen at every temperature. Anharmonicity, the long free paths of sound waves, any electrons' heat and a film's interfaces are left out.", "known_error": "It usually reads low, and it failed its check on films. For about 55 bulk oxide glasses at room temperature, it gave a median 0.8 of the measured value, and 0.65 to 1.1 for eight in ten. About a quarter of those were measured as diffusivities, which we multiplied by our own heat capacities. For 19 oxide and nitride films the median was 0.8 too, but that range was 0.5 to 1.6, and it predicted the changes between one laboratory's films no better than assuming none. In–Zn and In–Ga–Zn oxides read 0.45 to 0.75, and no oxide of Hf or Zr could be checked. Other temperatures are nearly unchecked, and the cold values can be much lower still, as Si₃N₄'s was at 100 K.", "numerical_tests": "In tests on three to fourteen oxide cells each, other k-points, a higher cutoff or HSE06 moved the value at 300 K by under 2%. Twice the atoms moved Al₂O₃'s by 2%, and SiO₂'s by −1 ± 8%. VASP's force constants, with our own sum, agreed within 3% in two cells.", "cautions": ["Some of these results are doubtful; see the notes after them."], "at_300_k_w_per_m_k": 0.7, "its_standard_error_over_the_cells": 0.009, "by_cell_at_300_k_w_per_m_k": {"1": 0.733, "2": 0.708, "3": 0.662, "4": 0.694, "5": 0.7, "6": 0.704}, "thermal_diffusivity_at_300_k_mm2_per_s": 0.385, "by_temperature_w_per_m_k": {"100 K": 0.392, "150 K": 0.516, "200 K": 0.598, "250 K": 0.656, "300 K": 0.7, "400 K": 0.76, "500 K": 0.799, "600 K": 0.823}, "notes_on_the_results": {"cautions": ["In cell 5, some interpolated modes away from Γ are imaginary, and are left out."]}}, "minimum_thermal_conductivity": {"method": "Cahill and Pohl's formula, for comparison, with the speeds of sound from Voigt's averages of VASP's r²SCAN+rVV10 elastic constants. For those a learned potential proposed how the ions follow a strain.", "known_error": "For about 75 oxides and nitrides, the value at 300 K was a median 1.0 times the measured one, and 0.7 to 1.6 for eight in ten. Such cells' Young's moduli average about a fifth under the measured ones, so the speeds are probably a tenth low.", "longitudinal_and_transverse_speeds_km_per_s": [4.67, 2.74], "at_300_k_w_per_m_k": 0.86, "at_high_temperature_w_per_m_k": 0.94}, "thermodynamics": {"method": "Our harmonic sums over the same r²SCAN+rVV10 modes of our DFT code, at constant volume.", "known_error": "They weren't checked against measurements. They leave out anharmonicity, expansion, the glass transition and the configurational entropy.", "heat_capacity_j_per_g_k": {"100 K": 0.241, "150 K": 0.361, "200 K": 0.458, "250 K": 0.537, "300 K": 0.601, "400 K": 0.695, "500 K": 0.757, "600 K": 0.798}, "vibrational_entropy_at_300_k_j_per_k_and_mole_of_atoms": 17.0, "zero_point_energy_mev_per_atom": 89.9}, "vibrations": {"method": "Our sums over the same harmonic r²SCAN+rVV10 modes and Allen–Feldman diffusivities of our DFT code, with the cells pooled. A participation ratio is 1 where all atoms share a mode's energy equally.", "known_error": "They weren't checked against measurements. In four cells of various glasses, VASP's wavenumbers agreed within about 5 cm⁻¹ (root mean square). So small a cell describes the lowest band poorly, and overstates a localised mode's participation ratio.", "columns": ["per cent of the modes", "their mean diffusivity in mm²/s", "per cent of the conductivity at 300 K", "their mean participation ratio at Γ", "per cent of the infrared intensity at Γ, by the Born charges of every cell"], "by_wavenumber_per_cm": {"0 to 100": [8.7, 0.68, 23.3, 0.3, 0.3], "100 to 200": [14.0, 0.573, 30.6, 0.46, 1.1], "200 to 300": [14.2, 0.405, 20.4, 0.44, 3.6], "300 to 400": [12.9, 0.274, 11.2, 0.41, 7.7], "400 to 500": [9.6, 0.205, 5.5, 0.34, 7.4], "500 to 600": [6.8, 0.178, 2.8, 0.27, 6.9], "600 to 700": [7.3, 0.154, 2.1, 0.24, 7.9], "700 to 800": [5.6, 0.138, 1.2, 0.18, 9.0], "800 to 900": [4.5, 0.114, 0.6, 0.11, 14.0], "900 to 1000": [6.2, 0.192, 1.0, 0.16, 21.8], "1000 to 1100": [6.2, 0.236, 1.0, 0.17, 14.2], "1100 to 1200": [3.7, 0.191, 0.4, 0.1, 5.8], "1200 to 1300": [0.1, 0.07, 0.0, 0.02, 0.3]}}, "dielectric_response": {"method": "Perturbation theory in r²SCAN+rVV10 by our DFT code, on a shifted 2×2×2 mesh, with the ions' part from the harmonic modes at Γ. One soft mode can dominate that part in a cell, so these are medians over every cell.", "known_error": "These weren't themselves checked against measurements. In 356 oxide cells both constants were a median 2% above those of a method in VASP, whose static constant erred by about 25% against measured oxides. That one was 1.6 to 1.8 times too high for five of nine films with much La or Zr, and only 0.4 to 0.6 of the four highest measured constants, those of Nb₂O₅, SrTa₂O₆, LaLuO₃ and a bismuth borate.", "electronic_dielectric_constant": 2.72, "static_dielectric_constant": 6.72, "mean_born_charges_e": {"Ba": 2.64, "Ge": 3.44, "O": -1.81, "Si": 3.46, "Ti": 4.0}}, "run_times": ["r²SCAN+rVV10 relaxation, perturbation theory with a field and Allen–Feldman sums in our DFT code, 6 runs (100 atoms): 483 to 681 s each on 16 vCPUs (AMD EPYC)."]}